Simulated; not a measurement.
{"formula": "Na2ZnTiO4", "space_group": "I-4", "property": "Bader charges", "method": {"name": "r²SCAN, with Bader's analysis of the density", "program": "our DFT code", "known_error": "In our tests on over 100 crystals, our DFT code's and VASP's mean charges of an element differed by 0.01 e in the median, and by about 0.3 e at most, in perchlorates, where our DFT code's match a calculation with all the electrons."}, "notes": ["A Bader charge is not an oxidation state: in a salt it's usually smaller, and in an alloy it also counts how the atoms share the space.", "Our own script averages the atoms' charges, and gives any maximum of the density on a bond between two like atoms of a non-metal or metalloid to those atoms.", "The remaining notes are on the crystal's structure and ground state.", "In a wide-gap oxide of Ti, V, Nb, Ta, Mo or W, the gap in r²SCAN is typically 0 to 15% below the measured edge of absorption, by our tests."], "values": {"mean_charges_e": {"Na": 0.87, "Zn": 1.3, "Ti": 2.2, "O": -1.31}, "mean_basin_volumes_Å3": {"Na": 9.0, "Zn": 11.3, "Ti": 8.4, "O": 17.8}}, "structure": {"cell": {"a": 5.1, "c": 8.365}, "sites": [["Na", "2a", 0, 0, 0], ["Na", "2c", 0, 0.5, 0.25], ["Zn", "2b", 0, 0, 0.5], ["Ti", "2d", 0, 0.5, 0.75], ["O", "8g", 0.1811, 0.2638, 0.6293]], "relaxed_in": "r²SCAN", "starting_structure": "a calculated one from the Alexandria database"}, "ground_state": {"method": "r²SCAN", "program": "our DFT code", "energy_above_hull_meV_per_atom": 30, "magnetic_order": "none"}, "run_times": {"this_property": ["Our DFT code, r²SCAN single point with Bader charges (8 atoms, 400 k-points): 22 s on 4 vCPUs (Intel Xeon)."]}}